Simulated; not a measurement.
{"formula": "Th(AsO4)Br", "space_group": "C2/m", "property": "band gap", "method": {"name": "HSE06, without phonons or spin–orbit coupling, but for the values that name the coupling", "program": "dft", "known_error": "In our tests on crystals other than halides to which it gave 4 to 6 eV, HSE06 missed 14 measured band gaps by 0.4 eV on average, nearly always too narrow, and 28 edges of absorption by as much, either way."}, "notes": ["The change that spin–orbit coupling makes to the gap is from HSE06 made self-consistent with it."], "structure": {"cell": {"a": 10.423, "b": 7.156, "c": 6.86, "beta": 104.85}, "sites": [["Th", "4i", 0.2437, 0, 0.1475], ["As", "4i", 0.3656, 0, 0.7356], ["O", "4i", 0.2913, 0, 0.4898], ["O", "4i", 0.4701, 0, 0.2223], ["O", "8j", 0.1893, 0.3199, 0.1425], ["Br", "4i", 0.0211, 0, 0.7568]], "relaxed_in": "r²SCAN", "starting_structure": "a calculated one from the Alexandria database"}, "values": {"band_gap_eV": 4.44, "gap_type": "direct", "valence_top_at": "Γ", "conduction_bottom_at": "Γ", "least_direct_gap_eV": 4.44, "band_gap_with_spin_orbit_eV": 4.42, "least_direct_gap_with_spin_orbit_eV": 4.42}, "ground_state": {"method": "r²SCAN", "program": "dft", "energy_above_hull_meV_per_atom": 0, "band_gap_eV": 3.49, "band_gap_with_spin_orbit_eV": 3.48, "magnetic_order": "none"}, "run_times": {"this_property": ["HSE06 single point with band energies, 2 runs (14 atoms): 8 s (18 k-points, bands at 1 k-point) and 24 s (3×3×3 k-mesh, bands at 7 k-points) on 16 vCPUs (Intel Xeon).", "HSE06+SOC single point with band energies (14 atoms, 18 k-points, bands at 1 k-point): 93 s on 16 vCPUs (Intel Xeon).", "Together these used 33 vCPU-minutes."]}}